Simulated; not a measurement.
{"formula": "Mg7Au2In", "space_group": "I4/mmm", "property": "orbital make-up of the electronic states", "method": {"name": "r²SCAN, with Löwdin's projections of the states", "program": "our DFT code", "known_error": "In our tests on 61 crystals, our DFT code and VASP agreed within 0.05 eV on a centre and 1 point on a share nine times in ten, but another choice of orbitals often changes a share by 10 to 60% of itself, and typically moves a centre by 0.1 eV, or by 0.3 for an early metal's d and 0.7 for a metal's p."}, "notes": ["Our DFT code projects the states on free atoms' orbitals, made orthogonal by Löwdin's method, and our own script averages over energy, so counts and shares are approximate.", "A shell's centre is the mean energy of the middle 80% of its filled states, over all its element's atoms, and its marks are the means around their 10% and 90% points. Its count includes its share of the bonds, so a formally empty shell has one too.", "Energies are from the Fermi level, and states are counted down to −12 eV, or −17 for In 5s and In 5p. A shell may have gaps between its marks, so its centre is a mean and needn't be a level. Weight in a distant band can pull a mark far out, and the centre too.", "Densities of states are of both spins, and are converged to about 5%, except beside narrow peaks and in dips. Those at the Fermi level are averaged over about 0.1 eV, so beside a steep edge they take in its tail.", "These states are calculated without spin–orbit coupling, which would split Au 5d and In 5p."], "caution": "Some of these results are doubtful; see the notes after them.", "values": {"filled_shells": {"Au 5d": {"electrons_per_atom": 9.8, "centre_eV": -5.21, "lower_mark_eV": -5.6, "upper_mark_eV": -4.9}, "In 5s": {"electrons_per_atom": 1.7, "centre_eV": -5.62, "lower_mark_eV": -7.7, "upper_mark_eV": -2.0}, "In 5p": {"electrons_per_atom": 3.8, "centre_eV": -2.26, "lower_mark_eV": -4.9, "upper_mark_eV": -0.5}}, "states_at_the_fermi_level_per_eV_per_atom": 0.33, "mean_states_per_eV_per_atom_in_ranges_from_the_fermi_level": {"−1.5 to 0 eV": 0.37, "−0.3 to 0 eV": 0.34, "0 to 0.3 eV": 0.34, "0 to 1.5 eV": 0.31}, "shares_at_the_fermi_level_percent": {"In 5p": 20, "Au 5d": 2, "In 5s": 2, "the rest": 77}, "states_at_the_fermi_level_per_eV_per_atom_of_its_element": {"Au 5d": 0.027, "In 5s": 0.052, "In 5p": 0.66}}, "structure": {"cell": {"a": 4.554, "c": 20.948}, "sites": [["Mg", "2a", 0, 0, 0], ["Mg", "4d", 0, 0.5, 0.25], ["Mg", "8g", 0, 0.5, 0.1012], ["Au", "4e", 0, 0, 0.1717], ["In", "2b", 0, 0, 0.5]], "relaxed_in": "r²SCAN", "starting_structure": "a calculated one from the Alexandria database"}, "ground_state": {"method": "r²SCAN", "program": "our DFT code", "energy_above_hull_meV_per_atom": 26, "magnetic_order": "none"}, "notes_on_the_results": {"notes": ["Within 1.5 eV of the Fermi level the density of states, per eV and atom and averaged over about 0.1 eV, is highest (0.44) at −0.85 eV. Within 1.5 eV of the Fermi level it is lowest (0.27) at +1.45 eV.", "The rest of the states lies in shells that aren't named, such as most elements' outer s, or in no orbital, as between the atoms. At the Fermi level it is so large that the named shells are a poor description. Most metals' empty p shells aren't projected on, so their neighbours' counts and shares take in part of that weight."]}, "run_times": {"this_property": ["Our DFT code, r²SCAN single point with density of states (10 atoms, 8×8×8 k-mesh, 15×15×15 k-mesh for the density of states): 24 s on 16 vCPUs (AMD EPYC)."]}}